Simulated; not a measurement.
{"formula": "CsMn2F6", "space_group": "Imma", "property": "relaxed structure and formation energy", "method": {"name": "r²SCAN+U (U = 1.7 eV on Mn)", "program": "dft", "known_error": "On oxides and halides with a U in our tests, it missed measured formation enthalpies by 0.03 eV per atom and volumes by 1% on average. Its competing phases and elements may have used any of our builds. Put on one zero, their energies agreed within 0.13 meV per atom in nine of ten, but about one magnetic run in fifty ended in another state."}, "notes": ["A learned potential took the relaxation's first steps, and DFT finished it. No distortion of lower symmetry was looked for, except any that an order of spins or orbitals brings, so the crystal may be unstable against one.", "The hull is built from a list of measured and predicted phases of these elements, in the same method. Most of those were relaxed by a learned potential and then loosely by DFT, which in a few left the potential's cell as it was.", "The energies of the metals with a U, and of O₂, F₂ and Cl₂, each have a shift that is fitted to measured formation enthalpies.", "In our tests on fluorides of Cr and Co, the method favoured the metal's higher valence by about 0.2 eV per metal atom, which bears on the energy above the hull.", "A label such as Mn1 counts that element's sites, in the structure's order.", "The formation energy is relative to bcc Cs, Mn's fitted energy and F₂'s fitted energy.", "In our tests on five chlorides and bromides, the gap in r²SCAN with a U was up to 1.5 eV too narrow. We have tested no fluoride, whose gap may be several eV too narrow.", "r²SCAN+U can choose the wrong magnetic order, or give one to a crystal that really has none."], "caution": "Some of these results are doubtful; see the notes after them.", "structure": {"cell": {"a": 7.408, "b": 7.728, "c": 10.421}, "sites": [["Cs", "4e", 0, 0.25, 0.6274], ["Mn", "4a", 0, 0, 0], ["Mn", "4c", 0.25, 0.25, 0.25], ["F", "4e", 0, 0.25, 0.3289], ["F", "4e", 0, 0.25, 0.9243], ["F", "16j", 0.183, 0.055, 0.1213]], "relaxed_in": "r²SCAN+U (U = 1.7 eV on Mn)", "before_relaxation": {"source": "a guess, made by putting other elements into another crystal's structure, and relaxing or resizing it with learned potentials", "space_group": "Imma", "cell": {"a": 7.417, "b": 7.617, "c": 10.444}, "sites": [["Cs", "4e", 0, 0.25, 0.6237], ["Mn", "4a", 0, 0, 0], ["Mn", "4c", 0.25, 0.25, 0.25], ["F", "4e", 0, 0.25, 0.319], ["F", "4e", 0, 0.25, 0.9316], ["F", "16j", 0.1906, 0.0604, 0.1244]]}}, "values": {"formation_energy_eV_per_atom": -2.969, "energy_above_hull_meV_per_atom": 0, "band_gap_eV": 0.24, "gap_is_direct": true, "least_direct_gap_eV": 0.24, "density_g_per_cm3": 3.97, "volume_Å3_per_atom": 16.57, "magnetic_order": "ferromagnetic", "kind_of_order_is_decided_in_this_method": true, "net_moment_μB_per_formula_unit": 9.0, "dimensions_of_bonding": 3, "is_polar": false, "nearest_neighbours_Å": {"Mn–F": 1.9, "Cs–F": 3.09}, "neighbours": {"Cs": "18 F (6 at 3.09 to 3.33 and 12 at 3.74 to 3.89 Å)", "Mn1": "6 F (4 at 1.90 and 2 at 2.09 Å) [MnF₆ octahedron]", "Mn2": "6 F (2 at 2.03 and 4 at 2.08 Å) [MnF₆ octahedron]", "F1": "2 Mn at 2.03 Å (132° apart) and 1 Cs at 3.11 Å", "F2": "2 Mn at 2.09 Å (136° apart) and 3 Cs (1 at 3.09 and 2 at 3.74 Å)", "F3": "2 Mn at 1.90 and 2.08 Å (140° apart) and 1 Cs at 3.33 Å"}, "shortest_distances_of_other_pairs_Å": {"Mn–Mn": 3.7}, "lowest_mixture_of_other_formulas": [{"formula": "CsMnF4", "space_group": "P4/n", "share_of_atoms": 0.667, "formation_energy_eV_per_atom": -2.977, "structure_is_from": "the Materials Project"}, {"formula": "MnF2", "space_group": "P4_2/mnm", "share_of_atoms": 0.333, "formation_energy_eV_per_atom": -2.953, "structure_is_from": "the Materials Project"}], "energy_above_that_mixture_meV_per_atom": 0}, "notes_on_the_results": {"notes": ["Through its 6 F, each Mn shares corners with 6 Mn (Mn–F–Mn 132 to 140°). That count leaves out Cs.", "Another structure of this formula, one built by analogy with a form of CsFe₂F₆, in space group Fd-3m, lies 5 meV per atom above the crystal, which counts as a tie, and has nearly the same volume.", "Occupations of the d shells' natural orbitals, out of 1 for each spin, with U = 1.7 eV on Mn: Mn1, majority 1.00 × 2, 0.99 × 2, 0.47 and minority 0.17, 0.12, 0.06, 0.05 × 2; Mn2, majority 1.00 × 3, 0.94, 0.93 and minority 0.09, 0.08, 0.03 × 2, 0.02.", "The electrons with a U may settle in several states, and this is the lowest that a search found in this cell.", "The band gap is direct, at the zone-boundary point k = (0, 0, 1). Both edges of the gap belong to the majority spin. Here k is in the reciprocal axes of the conventional cell."]}, "run_times": {"relaxation_and_ground_state": ["The learned potential PET-OMat, first guess at the structure, which DFT may not use (18 atoms): 10 s on 4 vCPUs (AMD EPYC).", "r²SCAN+U single point, 10 runs (18 atoms, spin-polarised): from 13 s (16 k-points, light settings) to 28 s (48 k-points, light settings) on 4 vCPUs (Intel Xeon), summing to 3.6 min.", "r²SCAN+U single point, 11 runs (spin-polarised): from 11 s (36 atoms, 24 k-points, light settings) to 74 s (36 atoms, 64 k-points) on 16 vCPUs, summing to 4.8 min.", "r²SCAN+U search for the lowest filling of the orbitals, 2 runs (18 atoms, 2×2×2 k-mesh, spin-polarised, light settings): 25 to 40 s each on 4 vCPUs (Intel Xeon).", "r²SCAN+U relaxation, 4 runs (spin-polarised): from 24 s (18 atoms, 4×4×4 k-mesh, 7 steps) to 79 s (36 atoms, 32 k-points, 8 steps) on 16 vCPUs (Intel Xeon), summing to 3.3 min.", "r²SCAN+U single point with band energies, 2 runs (18 atoms, 5×5×5 k-mesh, spin-polarised): 15 s (bands at 4 k-points) and 37 s (bands at 95 k-points) on 16 vCPUs (Intel Xeon).", "Together these used 2.7 vCPU-hours."]}}